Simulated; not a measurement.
{"formula": "Pr2O3", "space_group": "P-3m1", "property": "relaxed structure and ground state", "method": {"name": "optB86b-vdW", "program": "VASP 6.6.1", "in_general": "The crystal is relaxed with density functional theory in VASP, a plane-wave PAW code, using optB86b-vdW, a nonlocal van der Waals functional, with spin. DFT starts from a learned potential's guess (PET-MAD or PET-OMat) where that lies near the starting structure, and from the starting structure too where the guess goes far. A few collinear magnetic orders are tried wherever a moment survives, and the relaxation keeps the starting symmetry unless such an order lowers it. All this is at 0 K, for perfectly ordered crystals, without zero-point energy, spin–orbit coupling or a Hubbard U. VASP gives the energies, forces and stresses, and our own optimiser moves the atoms and the cell, with the stress corrected for the finite cutoff.", "caveats": ["Holding 4f in the core can leave false steps in formation energy against La and Lu, which keep it in the valence. We haven't measured them in optB86b-vdW. A frozen 4f shell overstates the lanthanides' contraction. In our r²SCAN tests against measured cells, insulators' volumes were typically 2% too large with Pr or Nd and 1 to 2% too small with Dy to Tm, against 0.5% too large with Y, La or Lu.", "A structure of 1926 has it in P321. This is the accepted one, in P-3m1.", "Our PAW files hold the 4f electrons of Pr in the core, as those of a trivalent ion, so its 4f moments and levels are left out unless a method treats that shell by name."]}, "notes": ["Pr is calculated as trivalent, with its 4f electrons held in the core, so their moment and levels are left out.", "Holding 4f in the core can leave false steps in formation energy against La and Lu, which keep it in the valence. We haven't measured them in optB86b-vdW. A frozen 4f shell overstates the lanthanides' contraction. In our r²SCAN tests against measured cells, insulators' volumes were typically 2% too large with Pr or Nd and 1 to 2% too small with Dy to Tm, against 0.5% too large with Y, La or Lu."], "structure": {"cell": {"a": 3.886, "c": 6.049}, "sites": [["Pr", "2d", "1/3", "2/3", 0.2468], ["O", "1a", 0, 0, 0], ["O", "2d", "1/3", "2/3", 0.6456]], "relaxed_in": "optB86b-vdW", "starting_structure": "a calculated one from the Materials Project", "before_relaxation": {"space_group": "P-3m1", "cell": {"a": 3.889, "c": 6.059}, "sites": [["Pr", "2d", "1/3", "2/3", 0.2472], ["O", "1a", 0, 0, 0], ["O", "2d", "1/3", "2/3", 0.6455]]}}, "values": {"volume_Å3_per_atom": 15.82, "density_g_per_cm3": 6.92, "formation_energy_eV_per_atom": -3.474, "band_gap_eV": 3.76, "least_direct_gap_eV": 4.05, "magnetic_order_without_4f_moments": "none"}, "notes_on_the_results": {"notes": ["Relaxed Pr₂O₃: space group P-3m1, 5 atoms in the primitive cell, 15.82 Å³ per atom, 6.92 g/cm³", "Neighbours: Pr has 7 O (3 at 2.34, 1 at 2.41 and 3 at 2.69 Å). O1 has 6 Pr at 2.69 Å. O2 has 4 Pr (3 at 2.34 and 1 at 2.41 Å). The shortest Pr–Pr distance is 3.73 Å.", "Formation energy: −3.474 eV per atom, from double hcp Pr (space group P6_3/mmc) and O₂ molecules.", "Magnetism: no moments survive from a start with parallel spins. Pr's 4f moment is left out, since its 4f electrons are held in the core.", "Band gap (optB86b-vdW): 3.76 eV, indirect, from Γ to K. The least direct gap is 4.05 eV, at K."]}, "run_times": {"this_calculation": ["VASP, optB86b-vdW single point, 2 runs (5 atoms): 25 s (75 k-points, spin-polarised, light settings) and 26 s (288 k-points) on 16 vCPUs.", "The learned potential PET-OMat, finite-difference Hessian to precondition DFT's relaxation (5 atoms): 8 s on 4 vCPUs (AMD EPYC).", "VASP, optB86b-vdW relaxation (5 atoms, 75 k-points, 3 steps): 30 s on 16 vCPUs (AMD EPYC).", "VASP, optB86b-vdW single point with band energies (5 atoms, 144 k-points, bands at 108 k-points): 41 s on 16 vCPUs (AMD EPYC).", "Together these used 33 vCPU-minutes."]}}